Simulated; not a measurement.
{"fragment": "SiHCl3", "formula": "SiHCl3", "covered_by": "(Cp)*, 6 in the cell, or 3.6 a nm²", "abbreviations": {"Cp": "cyclopentadienyl, C5H5"}, "face": "tetragonal MoSi₂(112)", "about": "Part of a network of reactions for the thermal atomic layer deposition of MoSi2 on itself. The slab was cut from the crystal at rev-vdW-DF2's lattice (a = 3.215, c = 7.867 Å), and is 8.3 Å thick, with its lowest 57% of atoms held and Si outermost. In rev-vdW-DF2 it had the lowest surface energy of 19 endings of 9 low-index faces that aren't polar, each in its smallest cell, at chemical potentials midway between those of the film's equilibria with its two neighbouring solids. In rev-vdW-DF2's tests of this slab with Cl, CO and an adatom, a finer k-mesh than the energies' moved an energy of adsorption by up to 0.02 eV (1.8%), a wider cell (where the site was the same) by 0.03 eV (2.3%), and more held layers by 0.09 eV (7.4%), where the percentages are of those energies' mean size. Its outer atoms shift off their symmetric places, in patterns that lie within 0.02 eV a cell of one another. The film is taken to be this form of the crystal, though it may grow in another, or be amorphous.", "method": "Plane-wave PAW DFT in our DFT code. rev-vdW-DF2 made the structures and vibrations, from starts that learned potentials proposed, and r²SCAN+rVV10, optB88-vdW and RPBE are single points on those structures. optB88-vdW is close kin to rev-vdW-DF2, so their agreement shows little. RPBE has no dispersion, so it binds large fragments too weakly, to the slab and to each other. A star marks what is adsorbed. Energies are electronic, with no zero-point energy unless they say so. PET-MAD ran with D3 dispersion. The slab is Mo32Si80, with its lowest 64 atoms held, in a cell of 1.65 nm² by 30 Å, with a dipole correction. Its k-mesh is 2×2 shifted for structures and 2×2 shifted for energies, which are extrapolated from a Gaussian smearing of 0.2 eV. Each energy had a search for lower electronic states. rev-vdW-DF2's also tested for a magnet, and the other methods have spin only where it found one. In a bond or a structure the slab's atoms are marked (s) and the layer's (l), and z is from the slab's highest atom under the layer alone. Atoms count as bonded within 1.22 times the sum of their covalent radii plus 0.1 Å, and hollows of different stacking aren't told apart. Wavenumbers are with the slab held still, so by the reduced mass the stretch of a bond to one of its atoms is too low, by up to about half where that atom is much the lighter. The layer is held still too, so the stretch of a heavy atom's bond to one of its light atoms can be several times too low. The layer's copies are spectators, and whatever the equation names is added to them. Every structure has that same count, which stay whole on the slab but are arranged anew, and its energy is taken against the layer alone, as its own search arranged it, which needn't be the lowest way. What is added can squeeze the spectators into the rest of a small cell, which can cost more than on a wide face at this coverage. Only a metal atom that is added, bare or in a complex, may bond to spectators, and not if one of its ligands is their like. Any other bond to one counts as another species, and so as another step. Whether such a layer would form, or last at a process's temperature, isn't tested here.", "the_layer_alone_in_rev-vdW-DF2": {"copies_by_their_bonds": {"C to 1 Si": 6}}, "known_errors": ["Against 9 binding energies of H, O and small molecules on Ru, Rh and Ir, derived from measurements, the mean absolute error was 0.33 eV (29% of the mean size) in rev-vdW-DF2, 0.49 (43%) in r²SCAN+rVV10, 0.33 (29%) in optB88-vdW and 0.29 (25%) in RPBE. In rev-vdW-DF2, all of them were too strong. RPBE's error is mostly that of NH₃ and two alkanes, which it binds too weakly or not at all. In rev-vdW-DF2, 7 differences between them of over 0.2 eV (0.61 on average) were 25% off, and 100% had the right sign. So rev-vdW-DF2 missed our pass mark (0.2 eV and 25%, with differences under 50% off and 85% right in sign). Trends between faces are barely tested. No measured case had a halogen, a precursor or a large ligand, or was on Mo or a compound.", "That check is of clean faces. Among spectators only two values were checked, water's binding among O on Ru and CO's barrier to burning among O on Rh (with 0.44 of a layer, against the measured 0.5), and the mean absolute error was 0.18 eV (20% of the mean size) in rev-vdW-DF2, 0.33 (37%) in r²SCAN+rVV10, 0.18 (21%) in optB88-vdW and 0.27 (30%) in RPBE. These are too few for a pass.", "A lower arrangement may exist. A fragment that is no step's reactant has seldom had such a start.", "Of 161 random states and tops on covered faces, a search twice as long from another seed found one lower by over 0.1 eV for 29 (18%), by 1.12 eV at most, and only a higher one for 25. It found one for 1 of the 2 that had none.", "In 14 random cases with no spin in the narrower cells, VASP's r²SCAN+rVV10 gave the saddles' heights over their two ends within 0.008 eV of this program's on average (1.0% of their mean size), and 0.04 eV at worst."], "search": "The learned potential PET-MAD relaxed 56 starts, and then 48 changes to the lowest. The starts brought the free molecule down onto the layer or into a hole in it, or took its poses from the clean face, so a lower form may lie behind a barrier. Another learned potential relaxed the lowest again. DFT relaxed 5 of the proposed structures.", "reaction": "SiHCl3(g) → SiHCl3*", "its_energy_eV": {"covered": {"rev-vdW-DF2": -0.34, "r²SCAN+rVV10": -0.37, "optB88-vdW": -0.49, "RPBE": 0.27, "range": "0.76 eV, 207% of their mean size (0.15 eV without RPBE)", "signs": "differ, but only by RPBE's"}, "clean": {"rev-vdW-DF2": -0.4, "r²SCAN+rVV10": -0.41, "optB88-vdW": -0.5, "RPBE": 0.22}}, "rise_from_the_clean_face_eV": {"rev-vdW-DF2": 0.05, "r²SCAN+rVV10": 0.04, "optB88-vdW": 0.01, "RPBE": 0.05, "range": "0.04 eV, of values near zero (0.04 eV without RPBE)", "signs": "too near zero to tell"}, "in_rev-vdW-DF2": {"bonded": "it lies clear of the slab", "bonded_on_the_clean_face": "no bond to the slab", "bonds_to_the_slab_Å": "none, and the nearest contact is 4.01 Å", "own_bonds_Å": {"Cl1–Si2": 2.05, "Si2–H3": 1.48, "Si2–Cl4": 2.04, "Si2–Cl5": 2.04}, "bader_charge_e": -0.01, "bader_charges_e": {"Cl1": -0.73, "Si2": 2.81, "H3": -0.62, "Cl4": -0.73, "Cl5": -0.73}, "work_function_eV": {"the_layer_alone": 4.54, "with_it": 4.67}, "wavenumbers_cm-1": "13 21 27 34 35 58 165 168 239 467 565 574 763 799 2227", "to_the_nearest_spectators_Å": ["Si2–H(l) 3.13", "Cl1–H(l) 3.19", "Si2–H(l) 3.22"], "structure_Å": "Cl1 0.00 0.00 5.64; Si2 1.98 0.34 5.23; H3 2.21 0.18 3.78; Cl4 3.13 -1.03 6.22; Cl5 2.47 2.23 5.82; H(l) 1.80 2.09 2.63; H(l) -2.50 1.18 4.05; H(l) 1.69 -2.07 3.11"}, "notes": ["Some of the clean face's values are from a cell of another width."], "run_times": ["a search for a fragment's layers with the learned potential PET-MAD (212 atoms): 7,600 s on 16 vCPUs (AMD EPYC).", "anneals by molecular dynamics, and relaxations with a learned potential, and not DFT (172 atoms): 122 s on one shared H100.", "relaxations with a learned potential, and not DFT, 2 runs (172 to 177 atoms): 3 s each on one shared H100.", "rev-vdW-DF2 relaxation of a slab in our DFT code, 10 runs (172 to 177 atoms): 409 to 934 s each on 16 vCPUs (AMD EPYC, Intel Xeon).", "rev-vdW-DF2 single point on a slab in our DFT code, with a search for lower electronic states, 4 runs (172 to 177 atoms): 52 to 426 s each on 16 vCPUs (AMD EPYC, Intel Xeon).", "a search for a fragment's poses with the learned potential PET-MAD (117 atoms): 545 s on 16 vCPUs (Intel Xeon).", "a search for a fragment's poses among spectators with the learned potential PET-MAD (177 atoms): 1,256 s on 16 vCPUs (AMD EPYC).", "r²SCAN+rVV10 single point on a slab in our DFT code, with a search for lower electronic states, 2 runs (172 to 177 atoms): 218 to 222 s each on 16 vCPUs (Intel Xeon).", "optB88-vdW single point on a slab in our DFT code, with a search for lower electronic states, 2 runs (172 to 177 atoms): 49 to 80 s each on 16 vCPUs (AMD EPYC, Intel Xeon).", "RPBE single point on a slab in our DFT code, with a search for lower electronic states, 2 runs (172 to 177 atoms): 71 to 132 s each on 16 vCPUs (Intel Xeon).", "rev-vdW-DF2 force constants of an adsorbate by finite differences in our DFT code (177 atoms): 1,543 s on 16 vCPUs (Intel Xeon)."]}